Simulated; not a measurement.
{"formula": "ScIr6Ga5", "space_group": "Cmmm", "property": "relaxed structure and formation energy", "method": {"name": "r²SCAN", "program": "our DFT code", "known_error": "On alloys and other crystals with few anions or none in our tests, it missed measured formation enthalpies by 0.05 eV per atom and volumes by 1.5% on average. Its competing phases and elements may have used any of our builds. Put on one zero, their energies agreed within 0.13 meV per atom in nine of ten, but about one magnetic run in fifty ended in another state."}, "notes": ["A learned potential took the relaxation's first steps, and DFT finished it. No distortion of lower symmetry was looked for, except any that an order of spins or orbitals brings, so the crystal may be unstable against one.", "The values with spin–orbit coupling rest on a further run, with no atom moved. All the others leave it out. In our tests on six compounds, our DFT code and VASP differed by 0.01 eV per atom on average in the coupling's effect on the formation energy.", "The hull is built from a list of measured and predicted phases of these elements, in the same method. Most of those were relaxed by a learned potential and then loosely by DFT, which in a few left the potential's cell as it was.", "In our tests the cohesive energies of 22 transition metals missed by 0.4 eV per atom on average, and a compound carries its elements' errors in proportion.", "The states at the Fermi level are averaged over about 0.1 eV.", "A label such as Ir1 counts that element's sites, in the structure's order.", "The formation energy is relative to hcp Sc (ferromagnetic in r²SCAN, unlike the real metal; the moments lower that metal by about 40 meV per Sc atom), fcc Ir and α-Ga."], "structure": {"cell": {"a": 4.309, "b": 12.909, "c": 6.133}, "sites": [["Sc", "2a", 0, 0, 0], ["Ir", "4l", 0, 0.5, 0.2627], ["Ir", "8n", 0, 0.1713, 0.2534], ["Ga", "2d", 0, 0, 0.5], ["Ga", "4i", 0, 0.3371, 0], ["Ga", "4j", 0, 0.3345, 0.5]], "relaxed_in": "r²SCAN", "before_relaxation": {"source": "a calculated one from the Alexandria database", "space_group": "Cmmm", "cell": {"a": 4.247, "b": 12.75, "c": 6.502}, "sites": [["Sc", "2a", 0, 0, 0], ["Ir", "4l", 0, 0.5, 0.2658], ["Ir", "8n", 0, 0.1709, 0.2539], ["Ga", "2d", 0, 0, 0.5], ["Ga", "4i", 0, 0.3376, 0], ["Ga", "4j", 0, 0.3342, 0.5]]}}, "values": {"formation_energy_eV_per_atom": -0.59, "energy_above_hull_meV_per_atom": 8, "cohesive_energy_eV_per_atom": 5.67, "band_gap_eV": 0.0, "states_at_fermi_level_per_eV_per_atom": 0.3, "unenhanced_sommerfeld_coefficient_mJ_per_K2_per_mol_of_atoms": 0.71, "density_g_per_cm3": 15.06, "volume_Å3_per_atom": 14.21, "magnetic_order": "none", "formation_energy_with_spin_orbit_eV_per_atom": -0.562, "band_gap_with_spin_orbit_eV": 0.0, "states_at_fermi_level_with_spin_orbit_per_eV_per_atom": 0.28, "dimensions_of_bonding": 3, "is_polar": false, "nearest_neighbours_Å": {"Ir–Ga": 2.58, "Sc–Ir": 2.69}, "neighbours": {"Sc": "8 Ir (4 at 2.69 and 4 at 2.70 Å) and 6 Ga (4 at 3.01 and 2 at 3.07 Å)", "Ir1": "6 Ga (2 at 2.58, 2 at 2.60 and 2 at 2.65 Å), 2 Sc at 2.69 Å and 5 Ir (1 at 2.91 and 4 at 3.09 Å)", "Ir2": "7 Ga at 2.59 to 2.68 Å, 1 Sc at 2.70 Å and 6 Ir at 2.96 to 3.11 Å", "Ga1": "8 Ir (4 at 2.60 and 4 at 2.68 Å), 4 Ga at 3.03 Å and 2 Sc at 3.07 Å", "Ga2": "8 Ir (4 at 2.65 and 4 at 2.66 Å), 2 Sc at 3.01 Å and 4 Ga (2 at 3.07 and 2 at 3.12 Å)", "Ga3": "8 Ir (2 at 2.58, 2 at 2.59 and 4 at 2.63 Å) and 6 Ga (2 at 3.03 and 4 at 3.07 Å)"}, "lowest_mixture_of_other_formulas": [{"formula": "ScIr4Ga3", "space_group": "P4/mmm", "share_of_atoms": 0.667, "formation_energy_eV_per_atom": -0.676, "structure_is_from": "Alexandria"}, {"formula": "IrGa", "space_group": "C2/m", "share_of_atoms": 0.333, "formation_energy_eV_per_atom": -0.441, "structure_is_by_analogy": true}], "energy_above_that_mixture_meV_per_atom": 8}, "notes_on_the_results": {"notes": ["The IrGa in the mixture lies 11 meV per atom below a measured form, which is in space group Pm-3m (COD 1523837).", "Another structure of this formula, one built by analogy with a form of ScIr₆Al₅, in space group Immm, lies 4 meV per atom below the crystal, which counts as a tie, and has nearly the same volume.", "No lower state came from starting with parallel spins."]}, "run_times": {"relaxation_and_ground_state": ["The learned potential PET-MAD, first guess at the structure, which DFT may not use (12 atoms): 13 s on 4 vCPUs (AMD EPYC).", "Our DFT code, r²SCAN single point, 4 runs (12 atoms): from 12 s (192 k-points, light settings) to 22 s (192 k-points, spin-polarised, light settings) on 4 vCPUs (AMD EPYC), summing to 61 s.", "Our DFT code, r²SCAN single point (12 atoms, 540 k-points): 10 s on 16 vCPUs (AMD EPYC).", "Our DFT code, r²SCAN relaxation (12 atoms, 216 k-points, 7 steps): 9 s on 16 vCPUs (Intel Xeon).", "Our DFT code, r²SCAN single point with band energies (12 atoms, 270 k-points, bands at 238 k-points): 14 s on 16 vCPUs (AMD EPYC).", "Our DFT code, r²SCAN single point with density of states (12 atoms, 144 k-points, 1,152-point k-mesh for the density of states): 14 s on 16 vCPUs (AMD EPYC).", "Our DFT code, r²SCAN+SOC single point with density of states (12 atoms, 144 k-points, 1,152-point k-mesh for the density of states): 40 s on 16 vCPUs (AMD EPYC).", "Together these used 28 vCPU-minutes."]}}